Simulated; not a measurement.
{"formula": "LaAlO3", "space_group": "R-3c", "property": "relaxed structure and ground state", "method": {"name": "PBE0", "program": "dft", "in_general": "The crystal is relaxed with density functional theory in a plane-wave PAW code, using PBE0, a hybrid functional with a quarter of exact exchange, with spin. DFT starts from a learned potential's guess (PET-MAD or PET-OMat) where that lies near the starting structure, and from the starting structure too where the guess goes far. A few collinear magnetic orders are tried wherever a moment survives, and the relaxation keeps the starting symmetry unless such an order lowers it. All this is at 0 K, for perfectly ordered crystals, without zero-point energy, spin–orbit coupling, a Hubbard U or long-range dispersion forces. Here r²SCAN relaxes each crystal first and searches its magnetic orders. PBE0 then relaxes it again on a coarser k-mesh, and its energy is corrected to the usual mesh by the change that r²SCAN shows between the two. In HSE06, where we tested it, that leaves an error of about 2 meV per atom in an insulator, and up to 20 in a metal. Where both functionals give a crystal no moments and a gap of over 0.15 eV, and r²SCAN shows that the coarser mesh displaces its structure, that is corrected in the same way."}, "structure": {"cell": {"a": 5.36, "c": 13.072}, "sites": [["La", "6a", 0, 0, 0.25], ["Al", "6b", 0, 0, 0], ["O", "18e", 0.4655, 0, 0.25]], "relaxed_in": "PBE0", "starting_structure": "a measured one from the Crystallography Open Database", "before_relaxation": {"space_group": "R-3c", "cell": {"a": 5.36, "c": 13.086}, "sites": [["La", "6a", 0, 0, 0.25], ["Al", "6b", 0, 0, 0], ["O", "18e", 0.4719, 0, 0.25]]}}, "values": {"volume_Å3_per_atom": 10.84, "density_g_per_cm3": 6.55, "formation_energy_eV_per_atom": -3.474, "band_gap_eV": 6.21, "least_direct_gap_eV": 6.25, "magnetic_order": "none"}, "measured": ["Measured at an unlisted temperature: a = 5.360 Å and c = 13.086 Å (Journal of Physics: Condensed Matter 12, 349, 2000; COD 1521190). The relaxed volume is 0.1% smaller. In the measured cell, the relaxed fractional coordinates put every atom within 0.04 Å of its measured place."], "notes_on_the_results": {"notes": ["Relaxed LaAlO₃: space group R-3c, 10 atoms in the primitive cell, 10.84 Å³ per atom, 6.55 g/cm³", "Neighbours: La has 12 O (3 at 2.49, 6 at 2.68 and 3 at 2.87 Å) [LaO₁₂ cuboctahedron]. Al has 6 O at 1.90 Å [AlO₆ octahedron]. O has 2 Al at 1.90 Å (169° apart) and 4 La (1 at 2.49, 2 at 2.68 and 1 at 2.87 Å). The shortest La–Al distance is 3.27 Å, La–La 3.78 Å and Al–Al 3.78 Å.", "Formation energy: −3.474 eV per atom, from double hcp La (space group P6_3/mmc), fcc Al (space group Fm-3m) and O₂ molecules.", "Magnetism: no moments.", "r²SCAN had relaxed the crystal to 10.91 Å³ per atom.", "Band gap (PBE0): 6.21 eV, indirect, from the zone-boundary point k = (0, 0.5, 1) to Γ. The least direct gap is 6.25 eV, at Γ. On this structure r²SCAN's gap is 4.51 eV, and its least direct gap is 4.55 eV. Here k is in the reciprocal axes of the conventional cell."]}, "run_times": {"this_calculation": ["r²SCAN single point, 4 runs (10 atoms): from 3 s (3×3×3 k-mesh) to 11 s (108 k-points, spin-polarised) on 4 vCPUs, summing to 24 s.", "r²SCAN relaxation (10 atoms, 108 k-points, 6 steps): 8 s on 4 vCPUs (Intel Xeon).", "PBE0 relaxation (10 atoms, 3×3×3 k-mesh, 5 steps): 23 s on 16 vCPUs (Intel Xeon).", "r²SCAN single point with band energies, 2 runs (10 atoms, 108 k-points): 3 s (bands at 16 k-points) and 4 s (bands at 66 k-points) on 4 vCPUs (AMD EPYC).", "PBE0 single point with band energies (10 atoms, 4×4×4 k-mesh, bands at 1 k-point): 10 s on 16 vCPUs (AMD EPYC).", "Together these used 11 vCPU-minutes."]}}